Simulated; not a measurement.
{"formula": "Sr3La3MgTe8", "space_group": "R-3m", "property": "optical response and colour of a metal", "method": {"name": "r²SCAN+rVV10", "program": "dft", "known_error": "In our tests on 21 metals, its reflectance near 633 nm missed the measured one by 4 percentage points in the median, but by 19 to 28 in copper, TiN and AuAl₂, and in an earlier test by 38 in VN."}, "notes": ["The spectrum is that of independent particles, without local fields or spin–orbit coupling. The free electrons' damping isn't calculated, but taken as 0.1 eV. The transitions between bands are smeared by 0.1 eV, and their lifetimes, which would smooth peaks and dips, are left out.", "A reflectance is a flat surface's at normal incidence, and the colour is that of its mirror reflection in daylight. They and ε are means over polarisations. The film is free-standing and has that mean ε, and the sunlight is AM1.5G. The sphere is far smaller than the wavelength, and a value for a range is a mean over photon energy.", "r²SCAN+rVV10 misplaces the f levels of La, so the transitions from or to them are unreliable.", "The lowest plasmon is taken as the first energy at which ε₁ rises through zero with an ε₂ under 2, or under 5 if that zero is sharp. The strongest peak of energy loss can lie far higher."], "values": {"unscreened_plasma_energy_of_free_electrons_eV": 2.02, "polarisation_of_plasmon_and_onset": "none, as they are those of the mean ε", "lowest_plasmon_eV": 0.76, "interband_onset_eV": null, "width_of_clear_window_above_plasmon_eV": 0.73, "reflectance_percent": {"450 nm": 28, "550 nm": 23, "633 nm": 20, "650 nm": 19}, "permittivity_at_633_nm": {"ε1": 6.7, "ε2": 0.26}, "interband_ε2": {"0.5 eV": 0.11, "0.75 eV": 0.07, "1 eV": 0.67, "1.25 eV": 0.56, "1.5 eV": 1.0, "2 eV": 0.2, "3 eV": 6.1, "5 eV": 7.3}, "colour_CIELAB": {"L*": 55, "a*": -2, "b*": -9, "C*": 9}, "sunlight_absorbed_by_an_opaque_piece_percent": 78, "daylight_through_a_10_nm_film_percent": 81, "width_of_hyperbolic_range_eV": 0.0, "absorption_of_a_small_sphere_in_water_um2_per_um3": {"400 to 700 nm": 3.0, "700 to 1350 nm": 2.0}, "mean_interband_ε2_from_800_to_2500_nm": 0.47}, "structure": {"cell": {"a": 9.134, "c": 22.885}, "sites": [["Sr", "9d", 0.5, 0, 0.5], ["La", "9e", 0.5, 0, 0], ["Mg", "3a", 0, 0, 0], ["Te", "6c", 0, 0, 0.2514], ["Te", "18h", 0.1598, 0.8402, 0.077]], "relaxed_in": "r²SCAN+rVV10", "starting_structure": "a calculated one from the Alexandria database"}, "ground_state": {"method": "r²SCAN+rVV10", "program": "dft", "energy_above_hull_meV_per_atom": 70, "magnetic_order": "none"}, "notes_on_the_results": {"notes": ["With the transitions between bands, the lowest plasmon lies at 0.76 eV, where the mean ε₁ rises through zero and ε₂, with the free electrons' part, is 0.99. By axis, the lowest plasmons are: 0.75 eV across c and 0.77 eV along c.", "Up to 8 eV, the mean ε₂ of the transitions between bands has local peaks of 0.91 at 1.1 eV, 1.2 at 1.6 eV, 7.2 at 3.2 eV and 11 at 5.5 eV. It is already over 1 at 0.3 eV, the lowest energy that is looked at, so no onset is given. But it falls under 1 higher up. Counting only energies below 5 eV, it stays there longest from 0.31 eV, and that stretch ends at 1.49 eV. It stays under 1 from the plasmon up to 1.49 eV, which is a clear window of 0.73 eV.", "Between 0.5 and 5 eV, a small sphere of it in water absorbs with its most prominent peak at 0.63 eV, where its cross-section for each volume is 41 μm² per μm³ and ε is −3.6 + 1.6i for the polarisation that absorbs most. The sphere's plasmon needs ε₁ near −3.5 and a small ε₂.", "From 5.75 eV to 6.15 eV, ε₁ is negative for one polarisation and positive for another. But to count as hyperbolic it has to be larger in size than ε₂ in both, and no such range is 0.05 eV wide. Within that stretch it comes nearest at 6.00 eV, where ε is −0.58 + 8.3i across c and 0.56 + 8.0i along c.", "The remaining notes are on the crystal's structure and ground state.", "The ground state's Fermi level lies about 0.4 eV above a gap of about 1.3 eV, with 1 electron between them for every 15 atoms."]}, "run_times": {"this_property": ["r²SCAN+rVV10 single point with independent-particle optics (15 atoms, 5×5×5 k-mesh, 299 bands, k·p interpolation between the k-points): 97 s on 16 vCPUs (Intel Xeon)."]}}